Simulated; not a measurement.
{"reaction": "SiH3(OtBu) → SiH3 + OtBu", "what": "Loss of OtBu from (tert-butoxy)silane as a radical, in the gas", "ligands": {"OtBu": "tert-butoxo"}, "about": "Each species is calculated as one uncharged molecule in vacuum, in its lowest form found, whatever its form in a real solid, liquid or vapour. Molecules are chosen to fill series, and some have never been made.", "series": ["Loss of OtBu from MH3(OtBu) as a radical, in the gas", "Loss of X from SiH3X as a radical, in the gas", "Loss of OtBu from Si(OtBu)Z3 as a radical, in the gas"], "method": {"program": "The DFT code, in Gaussian basis sets, with all electrons and scalar relativity (X2C).", "structures": "Shapes, conformers and spins were searched with the learned potential OrbMol-v2. The lowest few of each spin were then relaxed in PBE0-D3(BJ), which also gave the harmonic vibrations. That used x2c-TZVPPall on C and H, and the energies' basis on other atoms.", "energies": "Single points on those structures, each with a search for lower electronic states, in x2c-TZVPPall (quadruple zeta from K on) with added diffuse functions, and with no counterpoise correction. Open shells are unrestricted, and so is a singlet where that lowers it. Each species has the spin that is lowest in ωB97M-V, which is the main method. ωB97M(2) is a double hybrid.", "CCSD(T)": "On restricted Hartree–Fock orbitals, in x2c-TZVPPall, plus MP2's change on going to x2c-QZVPPall with added diffuse functions. Hf to Hg instead have cc-pwCVTZ-PP and cc-pwCVQZ-PP, with core potentials. The valence is correlated, with any shells just under it, and the rest is frozen. It isn't extrapolated to a complete basis.", "thermal_terms": "An ideal gas at 1 bar, of rigid rotors with PBE0-D3(BJ)'s unscaled harmonic vibrations. The entropy of modes under about 100 cm⁻¹ is damped by Grimme's formula. Only one conformer counts, so entropies and free energies of floppy molecules are rough. All the methods share these terms, and the spin–orbit shift.", "charges_and_bond_orders": "Intrinsic charges and spin populations come from the DFT code's own form of intrinsic atomic orbitals, and bond orders are Wiberg–Mayer indices in similar orbitals.", "spin_orbit_coupling": "Only degenerate radicals' first-order lowering is counted, from their PBE0 orbitals, or for a free atom from the DFT code's built-in PBE atom."}, "check_against_measurements": "This reaction counts as unchecked, as the check had too few cases like it. On 36 measured main-group bond enthalpies (nearly all to H, halogens or alkyls, and none of them to Ga or In), ωB97M-V is off by a mean of 10 kJ/mol (3.1%), and passes the marks that were set beforehand.", "check_of_the_search": "Of 139 random reactions that were searched again, with 2.5 times the effort and other random starts, 0 of 263 species and 2 of 32 saddles came out over 4 kJ/mol lower. The largest fall in a barrier was 41 kJ/mol (13%). The reaction enthalpies moved by a mean of 0.1 kJ/mol (0.04%). That leaves out 1 whose repeat hadn't ended.", "products_less_reactants": {"enthalpy_at_298_K_kJ_per_mol": {"ωB97M-V": 464.3, "PBE0-D3(BJ)": 436.1, "r²SCAN-D4": 429.2, "ωB97M(2)": 466.6, "CCSD(T)": 466.5}, "agreement": "The 5 values agree on its sign. They span 37 kJ/mol, or 8% of ωB97M-V's.", "its_parts_kJ_per_mol": {"ωB97M-V electronic energy": 480.5, "spin–orbit shift": -0.8, "PBE0-D3(BJ) zero-point energy": -20.4, "heating to 298 K": 4.9}, "PBE0-D3(BJ)_entropy_at_298_K_J_per_mol_K": 163, "ωB97M-V_Gibbs_energy_at_1_bar_kJ_per_mol": {"298 K": 416, "500 K": 381, "700 K": 347}, "D3(BJ)_dispersion's_part_of_PBE0's_value_kJ_per_mol": 10.5}, "the_broken_bond_in_PBE0-D3(BJ)": {"ligand": "OtBu", "distances_Å": {"Si–O": 1.638}, "bond_order": 0.81, "relaxed_force_constant_N_per_m": 469, "ligand's_intrinsic_charge_e": -0.43, "ligand's_Bader_charge_e": -0.82, "electronic_energy_to_part_the_unrelaxed_fragments_kJ_per_mol": 459, "their_relaxation_afterwards_kJ_per_mol": {"the rest": -1, "the ligand": -6}}, "ceilings_on_the_rate": {"method": "A rough ceiling, as no path was searched: the equilibrium constant, times the rate at which the two products would rejoin if every collision of hard spheres 5 Å across did so, and at most kT/h. A barrier to rejoining, a change of spin or the need to line up makes the real rate lower, perhaps by powers of ten. It's the forward rate alone, in the high-pressure limit, so a small molecule at a reactor's pressure can be far slower, and a surface far faster. The rates aren't checked against measurements, and an error of 10 kJ/mol changes one 8-fold at 300 °C. The methods share their entropies, whose error can be tenfold too, and isn't in the spread.", "200 °C": {"log10_of_the_rate_per_s": {"ωB97M-V": -32.7, "PBE0-D3(BJ)": -29.6, "r²SCAN-D4": -28.8, "ωB97M(2)": -33.0, "CCSD(T)": -32.9}, "spread_across_methods_in_powers_of_ten": 4.1, "in_ωB97M-V": {"set_by": "the products' parting", "ΔH_kJ_per_mol": 464, "log10_of_the_prefactor_of_exp(−ΔH/RT)_per_s": 18.6}}, "300 °C": {"log10_of_the_rate_per_s": {"ωB97M-V": -23.7, "PBE0-D3(BJ)": -21.2, "r²SCAN-D4": -20.5, "ωB97M(2)": -24.0, "CCSD(T)": -23.9}, "spread_across_methods_in_powers_of_ten": 3.4, "in_ωB97M-V": {"set_by": "the products' parting", "ΔH_kJ_per_mol": 464, "log10_of_the_prefactor_of_exp(−ΔH/RT)_per_s": 18.5}}, "400 °C": {"log10_of_the_rate_per_s": {"ωB97M-V": -17.5, "PBE0-D3(BJ)": -15.3, "r²SCAN-D4": -14.7, "ωB97M(2)": -17.6, "CCSD(T)": -17.6}, "spread_across_methods_in_powers_of_ten": 2.9, "in_ωB97M-V": {"set_by": "the products' parting", "ΔH_kJ_per_mol": 463, "log10_of_the_prefactor_of_exp(−ΔH/RT)_per_s": 18.5}}}, "species": [{"species": "SiH3(OtBu)", "name": "(tert-butoxy)silane", "formula": "C4H12OSi", "spin": "singlet", "starts_relaxed": {"by the learned potential": 24, "by DFT, until clearly higher": 2}, "in_PBE0-D3(BJ)": {"bonds_to_the_centre": [{"ligand": "H", "count": 3, "distances_Å": {"Si–H": 1.488}, "bond_order": 0.91, "relaxed_force_constant_N_per_m": 277, "ligand's_intrinsic_charge_e": -0.16}, {"ligand": "OtBu", "count": 1, "distances_Å": {"Si–O": 1.638}, "bond_order": 0.81, "relaxed_force_constant_N_per_m": 469, "ligand's_intrinsic_charge_e": -0.43}], "angles_degrees": {"H–Si–H": [108, 109, 110], "H–Si–O": [106, 112]}, "centre's_charge_e": {"intrinsic": 0.89, "Bader": 2.87}, "dipole_moment_D": 1.45, "highest_filled_level_eV": -7.96, "orbital_gap_eV": 7.73, "zero_point_energy_kJ_per_mol": 397.0, "entropy_at_298_K_J_per_mol_K": 377, "strongest_harmonic_infrared_bands_[cm⁻¹,km/mol]": [[978, 245], [1071, 185], [1227, 117], [2191, 127], [2244, 114]], "atoms_Å": "Si 0.000 0.000 0.000; H -1.201 -0.653 -0.587; H 0.344 -0.734 1.250; H 1.126 -0.093 -0.956; C -2.370 1.512 1.396; C -1.035 2.229 1.266; C -0.278 2.203 2.585; C -1.241 3.657 0.795; O -0.230 1.600 0.263; H -2.235 0.482 1.737; H -3.005 2.020 2.124; H -2.891 1.494 0.438; H -0.106 1.177 2.915; H -0.842 2.720 3.363; H 0.689 2.696 2.472; H -0.277 4.151 0.664; H -1.827 4.223 1.522; H -1.765 3.668 -0.161"}}, {"species": "SiH3", "name": "silyl radical", "formula": "H3Si", "spin": "doublet", "⟨S²⟩_in_ωB97M-V": 0.751, "starts_relaxed": {"by the learned potential": 16, "by DFT, until clearly higher": 3}, "in_PBE0-D3(BJ)": {"bonds_to_the_centre": [{"ligand": "H", "count": 3, "distances_Å": {"Si–H": 1.485}, "bond_order": 0.98, "relaxed_force_constant_N_per_m": 282, "ligand's_intrinsic_charge_e": -0.1}], "angles_degrees": {"H–Si–H": [111]}, "centre's_charge_e": {"intrinsic": 0.3, "Bader": 2.0}, "centre's_intrinsic_spin_population": 1.01, "dipole_moment_D": 0.01, "highest_filled_level_eV": -6.4, "orbital_gap_eV": 3.84, "zero_point_energy_kJ_per_mol": 55.4, "entropy_at_298_K_J_per_mol_K": 217, "strongest_harmonic_infrared_bands_[cm⁻¹,km/mol]": [[746, 54], [925, 114], [2195, 7], [2235, 209]], "atoms_Å": "Si 0.000 0.000 0.000; H 1.078 -0.775 -0.666; H 0.330 1.447 0.047; H -0.283 -0.531 1.358"}}, {"species": "OtBu", "name": "tert-butoxyl radical", "formula": "C4H9O", "smiles": "CC(C)(C)[O]", "spin": "doublet", "⟨S²⟩_in_ωB97M-V": 0.754}], "run_times": ["search over shapes, conformers and spins, with the learned potential OrbMol-v2, 3 runs (4 to 18 atoms): 11 to 64 s each on 4 vCPUs (AMD EPYC, Intel Xeon).", "PBE0-D3(BJ) relaxations and vibrations, in the DFT code (18 atoms): 64 s on 8 vCPUs (AMD EPYC).", "single points in four functionals, with PBE0's charges and bond orders, in the DFT code (18 atoms): 51 s on 8 vCPUs (AMD EPYC).", "PBE0-D3(BJ) relaxations and vibrations, in the DFT code, 2 runs (4 to 14 atoms): 10 to 50 s each on 4 vCPUs (AMD EPYC).", "single points in four functionals, with PBE0's charges and bond orders, in the DFT code, 2 runs (4 to 14 atoms): 11 to 85 s each on 4 vCPUs (AMD EPYC).", "CCSD(T) in a triple-zeta basis, and MP2 in a quadruple-zeta one, in the DFT code, 2 runs (14 to 18 atoms): 158 to 169 s each on 16 vCPUs (AMD EPYC).", "CCSD(T) in a triple-zeta basis, and MP2 in a quadruple-zeta one, in the DFT code (4 atoms): 4 s on 4 vCPUs (AMD EPYC).", "PBE0-D3(BJ) single points of the two unrelaxed fragments, in the DFT code (14 atoms): 13 s on 4 vCPUs (AMD EPYC)."]}